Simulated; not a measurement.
{"material": "monolayer ZrS₂ on Rh(100)", "family": "contacts to monolayer semiconductors", "design": {"channel": "ZrS2", "contact": "Rh", "face": "(100)"}, "system": "monolayer ZrS₂ on Rh(100)", "channel": "ZrS₂", "contact": "Rh", "contact_structure": "fcc", "contact_face": "(100)", "method": "One unstrained sheet on a slab of the contact, relaxed in r²SCAN+rVV10 by our DFT code, with 0.1 eV of Gaussian smearing, from a structure that the learned potential PET-MAD had chosen and relaxed. The free sheet's HSE06 band edges, with spin–orbit shifts from r²SCAN in VASP, are placed by the electrostatic potential at the sheet's innermost atoms. The values are the cells' weighted mean.", "check_against_measurements": {"summary": "Against published spectra of 18 monolayers on clean conductors (such as those of Bruix et al.), hole barriers were 0.20 eV off (root mean square, and 0.64 at worst), and the change from one channel to another 0.13 eV off, while three monolayer transistors' electron barriers (Xing et al. and Liu et al.) were 0.16 to 0.63 eV under the calculated ones. The change from one contact to another is much less sure: in those spectra it was 0.23 eV off, no better than predicting no change (0.20), and in devices, mostly of thicker flakes that were calculated as one sheet, it was 0.34 eV off against 0.42, a gain that rests on one laboratory's series, with only 5 of 14 large calculated changes measured at half their size or more. One more measured contact gave no result, as its relaxation didn't settle. A later comparison, with one spectrum each of MoSSe, WSSe, PtTe₂, phosphorene, arsenene and PbI₂ (such as that of Sakano et al.), was worse: their hole barriers were 0.38 eV off (0.73 for phosphorene), and a change of channel 0.41 eV, against 0.73 for predicting none. Beyond those, only the dichalcogenides of Mo and W, PtSe₂, InSe and GaSe were compared. The other properties, the metallic compounds and most of the other contacts weren't.", "properties": {"electron barrier": {"bar": "missed, with an error of 0.23 eV in a change of contact in spectra, against 0.20 for predicting no change, though it met the bar in devices and, over all the spectra, for a change of channel", "least_change_taken_as_resolved": "0.45 eV"}, "hole barrier": {"bar": "missed, with an error of 0.23 eV in a change of contact in spectra, against 0.20 for predicting no change, though it met the bar in devices and, over all the spectra, for a change of channel", "least_change_taken_as_resolved": "0.45 eV"}}, "failed": {"a barrier's change between two contacts, against spectra": "an error in a change of 0.23 eV, against a bar of 0.40 and 0.20 for predicting no change, though it beat that against devices"}}, "limits": "This is an ideal, clean and static contact to an undoped sheet, unlike a metal that is evaporated straight onto one. The free sheet's edges are moved rigidly, which leaves out the contact's screening of the gap and the mixing of their states. Barriers read from transistors can be far lower. Only pure Fe, Co and Ni have spin, and no charge density wave is looked for, though a contact's free top layer can relax into one. The sheet can shift one thin slab's work function by up to about 0.3 eV.", "caution": "Some of these results are doubtful; see the notes after them.", "definitions": "The electron barrier is the sheet's conduction edge less the Fermi level, and the hole barrier the Fermi level less its valence edge. The spacing is between the two facing planes of atoms. The work of separation parts the two without letting either relax.", "free_sheet": {"structure": "1T", "lattice_A": [3.678, 3.678], "ionisation_energy_eV": 7.059, "electron_affinity_eV": 5.073}, "values": {"electron_barrier_eV": 0.679, "hole_barrier_eV": 1.307, "work_function_of_slab_underside_eV": 5.212, "vacuum_level_change_on_adding_sheet_eV": 0.056, "rigid_work_of_separation_J_per_m2": 2.259, "spacing_between_outer_planes_A": 1.882}, "cells": [{"contact_thickness": "5 planes", "contact_strains": [0.0092, -0.0289], "area_A2": 35.15, "weight": 0.5, "values": {"electron_barrier_eV": 0.685, "hole_barrier_eV": 1.301, "work_function_of_slab_underside_eV": 5.224, "vacuum_level_change_on_adding_sheet_eV": 0.046, "rigid_work_of_separation_J_per_m2": 2.248, "spacing_between_outer_planes_A": 1.872}, "largest_force_eV_per_A": 0.021, "structure_from_learned_potential": {"cell_A": [[3.678, 0.0, 0.0], [-1.839, 9.556, 0.0], [0.0, 0.0, 26.731]], "symbols": ["Zr", "S", "S", "Zr", "S", "S", "Zr", "S", "S", "Rh", "Rh", "Rh", "Rh", "Rh", "Rh", "Rh", "Rh", "Rh", "Rh", "Rh", "Rh", "Rh", "Rh", "Rh", "Rh", "Rh", "Rh", "Rh", "Rh", "Rh", "Rh", "Rh", "Rh", "Rh"], "positions_A": [[1.838, 3.429, 18.445], [1.834, 5.789, 19.244], [3.672, 4.211, 16.776], [3.674, 6.603, 17.582], [3.674, 8.599, 19.268], [5.514, 7.887, 16.241], [1.837, 9.799, 17.984], [1.835, 11.79, 19.731], [3.674, 11.044, 16.75], [1.84, 1.92, 14.55], [-0.0, 0.049, 14.615], [1.839, 5.697, 14.553], [0.0, 3.826, 14.561], [-0.002, 7.582, 14.825], [0.0, 1.911, 12.698], [1.839, 0.0, 12.698], [0.0, 5.734, 12.698], [1.839, 3.822, 12.698], [1.839, 7.645, 12.698], [1.839, 1.911, 10.775], [0.0, 0.0, 10.775], [1.839, 5.734, 10.775], [0.0, 3.822, 10.775], [0.0, 7.645, 10.775], [0.0, 1.911, 8.846], [0.0, 9.556, 8.846], [0.0, 5.734, 8.846], [1.839, 3.822, 8.846], [1.839, 7.645, 8.846], [1.839, 1.911, 7.0], [0.0, 0.0, 7.0], [1.839, 5.734, 7.0], [0.0, 3.822, 7.0], [0.0, 7.645, 7.0]]}, "structure_after_dft": {"cell_A": [[3.678, 0.0, 0.0], [-1.839, 9.556, 0.0], [0.0, 0.0, 26.731]], "symbols": ["Zr", "S", "S", "Zr", "S", "S", "Zr", "S", "S", "Rh", "Rh", "Rh", "Rh", "Rh", "Rh", "Rh", "Rh", "Rh", "Rh", "Rh", "Rh", "Rh", "Rh", "Rh", "Rh", "Rh", "Rh", "Rh", "Rh", "Rh", "Rh", "Rh", "Rh", "Rh"], "positions_A": [[1.834, 3.078, 18.444], [1.836, 5.48, 19.054], [3.673, 3.817, 16.802], [3.675, 6.248, 17.358], [3.674, 8.209, 19.154], [5.516, 7.658, 16.049], [1.834, 9.464, 17.973], [1.835, 11.404, 19.706], [3.673, 10.717, 16.722], [1.84, 1.926, 14.57], [0.0, 0.037, 14.692], [1.838, 5.672, 14.787], [-0.0, 3.826, 14.56], [-0.001, 7.614, 14.654], [0.0, 1.911, 12.726], [1.839, 0.0, 12.726], [0.0, 5.734, 12.726], [1.839, 3.822, 12.726], [1.839, 7.645, 12.726], [1.839, 1.911, 10.814], [0.0, 0.0, 10.814], [1.839, 5.734, 10.814], [0.0, 3.822, 10.814], [0.0, 7.645, 10.814], [0.0, 1.911, 8.889], [0.0, 9.556, 8.889], [0.0, 5.734, 8.889], [1.839, 3.822, 8.889], [1.839, 7.645, 8.889], [1.839, 1.911, 7.045], [0.0, 0.0, 7.045], [1.839, 5.734, 7.045], [0.0, 3.822, 7.045], [0.0, 7.645, 7.045]]}}, {"contact_thickness": "6 planes", "contact_strains": [0.0092, -0.0289], "area_A2": 35.15, "weight": 0.5, "values": {"electron_barrier_eV": 0.672, "hole_barrier_eV": 1.314, "work_function_of_slab_underside_eV": 5.199, "vacuum_level_change_on_adding_sheet_eV": 0.065, "rigid_work_of_separation_J_per_m2": 2.271, "spacing_between_outer_planes_A": 1.893}, "largest_force_eV_per_A": 0.016, "structure_from_learned_potential": {"cell_A": [[3.678, 0.0, 0.0], [-1.839, 9.556, 0.0], [0.0, 0.0, 28.655]], "symbols": ["Zr", "S", "S", "Zr", "S", "S", "Zr", "S", "S", "Rh", "Rh", "Rh", "Rh", "Rh", "Rh", "Rh", "Rh", "Rh", "Rh", "Rh", "Rh", "Rh", "Rh", "Rh", "Rh", "Rh", "Rh", "Rh", "Rh", "Rh", "Rh", "Rh", "Rh", "Rh", "Rh", "Rh", "Rh", "Rh", "Rh"], "positions_A": [[1.837, 2.156, 19.914], [1.834, 4.148, 21.655], [3.674, 3.397, 18.672], [3.676, 5.339, 20.364], [3.677, 7.7, 21.163], [5.512, 6.122, 18.696], [1.838, 8.515, 19.503], [1.836, 10.51, 21.194], [3.676, 9.804, 18.165], [1.839, 1.959, 16.532], [-0.002, -0.062, 16.746], [1.839, 5.738, 16.481], [0.001, 3.83, 16.472], [-0.0, 7.61, 16.474], [0.0, 1.911, 14.62], [1.839, 0.0, 14.62], [0.0, 5.734, 14.62], [1.839, 3.822, 14.62], [1.839, 7.645, 14.62], [1.839, 1.911, 12.701], [0.0, 0.0, 12.701], [1.839, 5.734, 12.701], [0.0, 3.822, 12.701], [0.0, 7.645, 12.701], [0.0, 1.911, 10.769], [0.0, 9.556, 10.769], [0.0, 5.734, 10.769], [1.839, 3.822, 10.769], [1.839, 7.645, 10.769], [1.839, 1.911, 8.846], [0.0, 0.0, 8.846], [1.839, 5.734, 8.846], [0.0, 3.822, 8.846], [0.0, 7.645, 8.846], [0.0, 1.911, 7.0], [1.839, 0.0, 7.0], [0.0, 5.734, 7.0], [1.839, 3.822, 7.0], [1.839, 7.645, 7.0]]}, "structure_after_dft": {"cell_A": [[3.678, 0.0, 0.0], [-1.839, 9.556, 0.0], [0.0, 0.0, 28.655]], "symbols": ["Zr", "S", "S", "Zr", "S", "S", "Zr", "S", "S", "Rh", "Rh", "Rh", "Rh", "Rh", "Rh", "Rh", "Rh", "Rh", "Rh", "Rh", "Rh", "Rh", "Rh", "Rh", "Rh", "Rh", "Rh", "Rh", "Rh", "Rh", "Rh", "Rh", "Rh", "Rh", "Rh", "Rh", "Rh", "Rh", "Rh"], "positions_A": [[1.839, 1.826, 19.87], [1.838, 3.779, 21.612], [3.678, 3.102, 18.638], [3.679, 5.015, 20.367], [3.678, 7.414, 20.979], [5.516, 5.757, 18.714], [1.839, 8.189, 19.283], [1.839, 10.147, 21.075], [3.678, 9.575, 17.976], [1.839, 1.949, 16.575], [0.0, -0.025, 16.567], [1.839, 5.736, 16.477], [0.0, 3.832, 16.48], [0.001, 7.59, 16.649], [0.0, 1.911, 14.629], [1.839, 0.0, 14.629], [0.0, 5.734, 14.629], [1.839, 3.822, 14.629], [1.839, 7.645, 14.629], [1.839, 1.911, 12.734], [0.0, 0.0, 12.734], [1.839, 5.734, 12.734], [0.0, 3.822, 12.734], [0.0, 7.645, 12.734], [0.0, 1.911, 10.806], [0.0, 9.556, 10.806], [0.0, 5.734, 10.806], [1.839, 3.822, 10.806], [1.839, 7.645, 10.806], [1.839, 1.911, 8.89], [0.0, 0.0, 8.89], [1.839, 5.734, 8.89], [0.0, 3.822, 8.89], [0.0, 7.645, 8.89], [0.0, 1.911, 7.05], [1.839, 0.0, 7.05], [0.0, 5.734, 7.05], [1.839, 3.822, 7.05], [1.839, 7.645, 7.05]]}}], "notes_on_the_results": {"notes": ["in the first cell, the atoms of the sheet's lowest plane lie from 1.40 to 2.15 Å over the contact's top plane, and the barriers are means over places that differ by up to 0.05 eV", "in the second cell, the atoms of the sheet's lowest plane lie from 1.43 to 2.16 Å over the contact's top plane, and the barriers are means over places that differ by up to 0.07 eV", "the sheet is bound by over 2 J/m², so mixed states probably fill its gap, and the barriers only say where the free sheet's edges would lie"]}, "run_times": ["starting structure from the learned potential PET-MAD, 2 runs (34 to 39 atoms): 40 to 52 s each on 16 vCPUs (AMD EPYC).", "r²SCAN+rVV10 relaxation in our DFT code, 2 runs (34 to 39 atoms): 198 to 237 s each on 16 vCPUs (AMD EPYC).", "r²SCAN+rVV10 single point in our DFT code, 2 runs (34 to 39 atoms): 63 to 158 s each on 16 vCPUs (AMD EPYC, Intel Xeon).", "r²SCAN+rVV10 single points on the whole and its two parts in our DFT code, 2 runs (34 to 39 atoms): 81 to 143 s each on 16 vCPUs (AMD EPYC, Intel Xeon)."]}